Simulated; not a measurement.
{"material": "amorphous Si₀.₈Ga₀.₂O₁.₉ on GaP", "family": "amorphous insulators on silicon, germanium and other cubic channels", "design": {"channel": "GaP", "host": "Si", "guest": "Ga", "share": 0.2, "nitrogen": 0}, "what": "band alignment of amorphous Si₀.₈Ga₀.₂O₁.₉ and GaP(001), as the mean of 10 stacks", "method": "A stack is periodic, with two abrupt interfaces on GaP(001), and has no native oxide, interlayer, hydrogen or fixed charge. Both of the channel's faces end in Ga. The insulator has just enough extra anions to take the electrons of the faces' cut bonds. The insulator was melted and quenched between the faces by the learned potential PET-MAD, with every mass set to 25 u, under restraints that keep the channel whole, its back bonds free of anions, the anions apart and the film unpolarised. Then r²SCAN relaxed it for up to about eight steps at one k-point, with the channel's inner planes held, and lined up the two sides by the potentials at their atoms. The insulator's edges are medians over 6 cells of the glass alone, which PET-MAD quenched and r²SCAN relaxed. They are from PBE0 with 1/ε∞ of exact exchange, in one snapshot of PET-MAD's zero-point and 300 K vibrations. The channel's edges are HSE06's at r²SCAN's lattice, with the valence edge raised as spin–orbit coupling raises r²SCAN's. The code is our DFT code, but for the channel's lattice and spin–orbit shift and the glass's ε∞, which are VASP's. The optical permittivity is from r²SCAN in VASP.", "check_against_measurements": {"summary": "This method failed its check, against internal photoemission from one group on 12 channels and photoemission from seven groups on silicon. Between channels, a change in the insulator's conduction edge over the channel's valence edge was 0.68 eV off (root mean square), where 0.5 was allowed and predicting no change gives 0.70. A change of insulator was 0.69 eV off for electrons, against 0.64, and 0.87 for holes, against 0.92. Without silica, both were about twice as far off as predicting no change. Against internal photoemission, the conduction edges of insulators other than silica lay 0.5 eV too low on silicon, on average, and 0.5 eV too high on germanium. Barriers for holes were 0.7 eV too high on average, and Al₂O₃'s and HfO₂'s on silicon 0.9 to 2.3 eV too high. Nine of the alloy channels weren't compared, SiGe among them. The channel's gap, which the barrier for electrons subtracts, is unchecked, as are the density, the permittivity and the bonds.", "properties": {}}, "caveats": ["The potential feels no long-range field, and it sets where the ions near the interface end up, and so the interface's dipole. Melting eight pairs again in r²SCAN moved their mean barriers by up to 0.7 eV, and the standard errors leave that out.", "A stack has a gap if r²SCAN gives it over 0.3 eV at its one k-point. The others are averaged in, and the mean is unsound if they are the majority.", "By our own rule, a cell is partly crystallised if its cations' strongest Bragg peak is over half a perfect crystal's. Glassy ones have 0.15 to 0.4 of it, and some lie between.", "The hybrid's gaps of these glasses can miss those of real films by about 2 eV either way. Silica's is 9.9 eV against a measured 8.9 (Afanas'ev and Stesmans, 2000)."], "percent_of_stacks_with_a_gap": 80.0, "channel_gap_ev": 2.237, "values": {"electron_barrier_ev": 2.387, "hole_barrier_ev": 3.596, "insulator_gap_ev": 8.22, "density_g_cm3": 2.54, "optical_permittivity": 2.227}, "standard_errors_of_sampling": {"electron_barrier_ev": 0.26, "hole_barrier_ev": 0.163, "insulator_gap_ev": 0.236, "density_g_cm3": 0.021, "optical_permittivity": 0.011}, "standard_deviation_between_stacks_ev": 0.47, "with_the_glass_edges_from": {"r2scan": {"electron_barrier_ev": 1.266, "hole_barrier_ev": 1.105}, "hse06": {"electron_barrier_ev": 1.61, "hole_barrier_ev": 1.974}, "dielectric_dependent_pbe0_at_rest": {"electron_barrier_ev": 2.714, "hole_barrier_ev": 3.759}}, "partly_crystallised_but_counted_with_the_rest": {"stacks": "0 of 10", "cells_of_the_glass": "0 of 6"}, "definitions": "The barrier for holes is the channel's valence edge less the insulator's, and that for electrons is the insulator's conduction edge less the channel's. By our own rule, the glass's valence edge passes over one filled level for every 20 anions, which in oxides usually puts it 0.2 to 0.7 eV under the highest, and with nitrogen can put it further. Its conduction edge passes over up to as many empty levels that are spread over fewer than ten atoms.", "run_times": ["r²SCAN and HSE06 on the channel's crystal in our DFT code (8 atoms): 15 s on 16 vCPUs (AMD EPYC).", "melt, quench and vibrations of the glass with PET-MAD, 6 runs (116 atoms): 928 to 2,333 s each on 4 vCPUs (AMD EPYC, Intel Xeon).", "r²SCAN relaxation of the glass in our DFT code, 6 runs (116 atoms): 116 to 770 s each on 16 vCPUs (AMD EPYC, Intel Xeon).", "levels of the glass in our DFT code, once with HSE06 and twice with dielectric-dependent PBE0, 6 runs (116 atoms): 387 to 1,150 s each on 16 vCPUs (AMD EPYC, Intel Xeon).", "melt and quench of the insulator on the channel with PET-MAD, 10 runs (245 atoms): 624 to 1,297 s each on 16 vCPUs (AMD EPYC, Intel Xeon).", "r²SCAN relaxation of the stack in our DFT code, 10 runs (245 atoms): 139 to 278 s each on 16 vCPUs (AMD EPYC)."]}